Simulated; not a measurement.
{"formula": "AgSnAsSe3", "space_group": "P2_1/m", "property": "one free layer's structure and bands, and the energy to peel it off the crystal", "method": {"name": "r²SCAN+rVV10", "program": "dft", "known_error": "In our tests its exfoliation energies lay within the wide scatter of measurements for three crystals and 35% under the one measurement for a fourth, and of gapless layers only graphene has been compared, whose work function it put 0.3 eV too low."}, "notes": ["The layer's values leave out spin–orbit coupling.", "The layer was relaxed with about 14 Å of vacuum between its images, keeping its symmetry, and wasn't tested for distortions or unstable vibrations. Its cell is converged to about 0.3% by its stress, with any steps made between relaxations in fixed cells.", "The space group and the ground state are the bulk crystal's, as are the sizes of the errors in the later notes, though their warnings about the method hold for the layer too.", "The remaining notes are on the crystal's structure and ground state.", "r²SCAN+rVV10 puts Cu's and Ag's filled d levels too high, so such a compound's gap is typically 0.6 to 1.1 eV too narrow, and can close."], "caution": "Some of these results are doubtful; see the notes after them.", "values": {"exfoliation_energy_meV_per_Å2": 33.9, "exfoliation_energy_meV_per_atom": 102, "exfoliation_energy_without_relaxing_the_layer_meV_per_Å2": 46.3, "layer_band_gap_eV": 0.0, "layer_work_function_eV": 4.99, "layer_magnetic_order": "none", "layer_thickness_between_outermost_nuclei_Å": 6.97, "layer_strain_when_freed_percent": {"least": -3.7, "greatest": 4.0}, "layer_spacing_in_the_crystal_Å": 8.04, "shortest_contact_between_layers_Å": 2.95}, "structure": {"free_layer": {"layer_group_in_its_standard_setting": "p2_1/m11", "cell": {"a": 3.749, "b": 9.605, "gamma": 90.0}, "columns": ["element", "x", "y", "height_Å"], "atoms": [["Ag", 0.75, 0.0889, -0.672], ["Ag", 0.25, 0.9111, 0.672], ["Sn", 0.75, 0.7306, -1.664], ["Sn", 0.25, 0.2694, 1.664], ["As", 0.25, 0.3669, -2.859], ["As", 0.75, 0.6331, 2.859], ["Se", 0.25, 0.6028, -3.483], ["Se", 0.25, 0.9426, -2.121], ["Se", 0.75, 0.3584, -1.19], ["Se", 0.25, 0.6416, 1.19], ["Se", 0.75, 0.0574, 2.121], ["Se", 0.75, 0.3972, 3.483]], "relaxed_in": "r²SCAN+rVV10"}, "bulk_crystal": {"cell": {"a": 8.227, "b": 3.892, "c": 9.232, "beta": 102.38}, "sites": [["Ag", "2e", 0.0818, 0.25, 0.0995], ["Sn", "2e", 0.219, 0.25, 0.7776], ["As", "2e", 0.6863, 0.25, 0.6064], ["Se", "2e", 0.1069, 0.25, 0.3872], ["Se", "2e", 0.5654, 0.25, 0.3422], ["Se", "2e", 0.7253, 0.25, -0.007]], "relaxed_in": "r²SCAN+rVV10", "starting_structure": "a calculated one from the Alexandria database"}}, "ground_state": {"method": "r²SCAN+rVV10", "program": "dft", "energy_above_hull_meV_per_atom": 97, "magnetic_order": "none"}, "notes_on_the_results": {"notes": ["The layer's bands touch or nearly do, so in this method any gap is under 0.05 eV.", "The shortest contact between the crystal's layers is As–Se, which may be partly a chemical bond, unlike those in the van der Waals crystals of our tests."]}, "run_times": {"this_property": ["r²SCAN+rVV10 single point, 15 runs (12 atoms): from 9 s (160 k-points) to 24 s (32 k-points, spin-polarised, cell with vacuum) on 16 vCPUs (AMD EPYC), summing to 3.3 min.", "r²SCAN+rVV10 single point (12 atoms, 32 k-points, cell with vacuum): 26 s on 4 vCPUs (AMD EPYC).", "r²SCAN+rVV10 relaxation in a fixed cell, 5 runs (12 atoms, 32 k-points, cell with vacuum): from 19 s (6 steps) to 26 s (10 steps) on 16 vCPUs (AMD EPYC), summing to 1.9 min.", "r²SCAN+rVV10 single point with band energies, 2 runs (12 atoms, 90 k-points, cell with vacuum): 32 s (bands at 39 k-points) and 39 s (bands at 110 k-points) on 16 vCPUs (AMD EPYC).", "Together these used 1.7 vCPU-hours."]}}